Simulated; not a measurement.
{"formula": "SrYIn", "space_group": "Pnma", "property": "effective masses", "method": {"name": "r²SCAN without spin–orbit coupling or phonons, as the bare bands' conductivity masses, averaged over each edge's carriers at 300 K", "program": "The DFT code and BoltzTraP2 26.3.1", "known_error": "Our tests don't cover masses that fail their checks, or that are from a gap under 0.1 eV."}, "notes": ["Carrier masses, by BoltzTraP2 on the DFT code's bands in r²SCAN without spin–orbit coupling, whose gap is 0.07 eV. They are averaged over the carriers in all of a band edge's valleys at 300 K, with one relaxation time. Below, k is in the reciprocal axes of the conventional cell. The figures in these notes are only a guide, and aren't given as values.", "The remaining notes are on the crystal's structure and ground state.", "In an intermetallic compound, boride, carbide or silicide of a transition metal, the gap in r²SCAN can be too wide as well as too narrow."], "caution": "Some of these results are doubtful; see the notes after them.", "values": {"electron_mass_mₑ": null, "hole_mass_mₑ": null}, "structure": {"cell": {"a": 8.504, "b": 5.242, "c": 9.249}, "sites": [["Sr", "4c", 0.0173, 0.25, 0.1825], ["Y", "4c", 0.1496, 0.25, 0.5774], ["In", "4c", 0.2807, 0.25, 0.8981]], "relaxed_in": "r²SCAN", "starting_structure": "a calculated one from the Alexandria database"}, "ground_state": {"method": "r²SCAN", "program": "dft", "energy_above_hull_meV_per_atom": 27, "magnetic_order": "none"}, "notes_on_the_results": {"notes": ["Electrons, whose edge lies at a point near k = (0.12, 0, 0): 0.063 mₑ along b, 0.48 along a and 0.52 along c, with a harmonic mean of 0.15. Their density-of-states mass, with all bands and valleys, is 0.31 mₑ. At the edge's own wavevector, the next band lies 0.51 eV higher. Among the states within 0.1 eV of the edge, that vertical distance falls to about 0.39 eV.", "Holes, whose edge lies at Γ: 0.11 mₑ along b, 1.05 along c and 1.48 along a, with a harmonic mean of 0.28. Their density-of-states mass, with all bands and valleys, is 0.56 mₑ. At the edge's own wavevector, the next band lies 0.18 eV lower. Among the states within 0.1 eV of the edge, that vertical distance falls to about 0.07 eV.", "With a gap under 0.1 eV the masses are unsure, since a slight error in the levels could close it, or change a light mass greatly."]}, "run_times": {"this_property": ["r²SCAN single point with band energies, 6 runs (12 atoms, 60 k-points): from 8 s (bands at 36 k-points) to 26 s (bands at 320 k-points) on 16 vCPUs (AMD EPYC), summing to 1.8 min.", "r²SCAN single point with band energies (12 atoms, 60 k-points, bands at 1 k-point): 9 s on 4 vCPUs (AMD EPYC).", "BoltzTraP2, band interpolation and Boltzmann transport (12 atoms, 8 bands, 686 irreducible k-points): 16 s on 4 vCPUs (AMD EPYC).", "Together these used 30 vCPU-minutes."]}}